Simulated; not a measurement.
{"material": "amorphous SiO₂/largely crystalline HfO₂ with an oxide layer of 75% Zr and 25% Pm", "family": "dipole layers between amorphous silica and largely crystalline hafnia", "design": {"dopant": "Zr", "codopant": "Pm", "share": 25}, "added_cations_1e14_per_cm2": {"Pm": 1.81, "Zr": 5.44}, "method": "Learned potentials made this structure. NEP89 quenched the two films, and PET-MAD relaxed them, and then, with every mass set to 25 u, melted the middle of the stack at 5000 K, held it at 3200 K for 4.5 ps, cooled it to 1400 K in 9 ps and then to 100 K, and relaxed it. r²SCAN in our DFT code at 500 eV (PAW, Γ point, dipole correction) then relaxed it for up to 12 steps, towards 0.12 eV/Å. Atoms tagged 0 stayed where the potentials put them, and those tagged 2 moved as one body. The undoped stacks' and crystalline oxides' values were calculated beforehand in our DFT code, with the same PAW files. A threshold shift is the vacuum step of a blank, which is the same stack with a layer of HfO₂, less this stack's. The learned potential is poor for open 4f shells, so it melted La in place of Pm, and only the DFT relaxation tells the two apart. There Pm is trivalent, with its 4f electrons held in the core, so their levels are left out of the gap.", "check_against_measurements": "This method missed its check: for six elements, differences between mean shifts were 0.32 V off, where 0.25 was allowed and predicting no change gives 0.44. That supports a large change's direction, and not its size. The other quantities are unchecked. No measured shift was compared for Pm. No measured shift was compared for Zr.", "limits": "There is no silicon channel, gate metal or fixed charge, and the layer was put at the interface by hand. The potentials have no explicit long-range electrostatics. PET-MAD's energies favour large dipoles more than r²SCAN's do, so it probably exaggerates differences between layers. The slab's free faces can set its gap. The melt's height is fixed by an assumed volume for each oxide, which the added thickness mostly repeats.", "note": "This is one small glass. Its step scatters from glass to glass by 0.6 to 1.2 V, depending on the layer, so only the mean of many is a prediction. A state's shares are as our DFT code divides it among the atoms, and another division would give other shares.", "caution": "Some of these results are doubtful; see the notes after them.", "zero_of_the_shifts": "The blank only adds HfO₂ to HfO₂, which should shift nothing, yet its vacuum step lies 0.26 ± 0.05 V from that of the stack with no layer, for an unknown cause. So the zero of these shifts is unsure by about that much, and those from the blank were mostly more negative than the measured ones. This layer's mean shift is negative from the blank and positive from the stack with no layer, so the calculation doesn't show which way it moves a threshold.", "threshold_shift_of_all_cells_V": {"mean": -0.224, "standard_error": 0.069, "cells": 126, "mean_from_the_stack_with_no_layer": 0.037}, "r2SCAN": {"vacuum_step_hafnia_less_silica_eV": -1.486, "slab_gap_eV": 4.239, "highest_filled_state_shares": {"O": 0.95, "Si": 0.0, "Hf": 0.01, "Zr": 0.04, "Pm": 0.0}, "lowest_empty_state_shares": {"O": 0.38, "Si": 0.01, "Hf": 0.16, "Zr": 0.44, "Pm": 0.01}, "threshold_shift_V": 0.459, "largest_force_left_eV_per_angstrom": 0.09, "dopants": {"Pm": {"effective_coordination_number": 5.37, "oxygen_bond_angstrom": 2.361, "share_of_its_oxygens_on_Si": 0.17, "share_of_its_oxygens_on_Hf": 0.92}, "Zr": {"effective_coordination_number": 5.24, "oxygen_bond_angstrom": 2.073, "share_of_its_oxygens_on_Si": 0.25, "share_of_its_oxygens_on_Hf": 0.62}}, "Si_O_Si_bridges": 44, "oxygens_on_one_Si": 8, "O_O_bonds": 0}, "structure_from_the_learned_potentials": {"cell_angstrom": [10.5, 10.5, 29.0], "elements": "O Si O Si O O O O O O Si O Si O O O O Si O Si O O O Si O O Si O O O O Si Si Si O O Si O Si O O O O O O O Si Si Si O Si O Si Si O Si O O O O Si O Si Si O O O O O O Si O O Hf O O O O O O O Hf O O Hf O O Hf Hf Hf Hf O O O O O Hf O O O O O Hf O Hf Hf Hf O Hf O Hf Hf O O O Hf O Hf Hf O O O O Hf O O O O O O Hf O O Hf O O Hf O O Hf Hf O O O Zr Zr Zr O O O O Pm O O O O Zr O O Zr O Pm O Zr O O O", "tags": "10001100010110110101101110011001111100011100111000100111100001000000010011211212221112221112221121211221212112211211211221221222211222112112221111111111111111111111111", "positions_angstrom": [[1.118, 3.296, 10.294], [8.499, 0.38, 6.411], [6.005, 5.307, 8.003], [9.253, 5.872, 6.946], [7.097, 10.089, 11.877], [7.044, 3.587, 9.763], [2.183, 1.842, 8.192], [8.112, 10.235, 7.854], [0.698, 2.908, 6.271], [6.348, 9.067, 9.534], [9.8, 2.844, 7.118], [8.29, 5.894, 10.547], [0.976, 1.972, 9.298], [5.594, 0.103, 7.385], [9.485, 6.8, 12.68], [5.682, 2.536, 11.677], [1.512, 9.627, 7.86], [7.196, 8.829, 10.92], [10.091, 1.973, 8.455], [9.195, 7.026, 9.784], [4.467, 4.036, 9.897], [7.318, 10.379, 5.399], [6.668, 1.096, 9.612], [2.901, 5.723, 12.756], [1.342, 6.082, 16.71], [7.854, 5.862, 6.114], [1.434, 7.113, 6.097], [1.03, 2.609, 13.002], [2.829, 8.391, 9.818], [1.994, 0.681, 5.831], [9.397, 4.352, 7.485], [0.459, 6.906, 11.92], [1.555, 2.27, 11.532], [0.295, 2.586, 14.463], [4.036, 8.528, 14.802], [6.878, 7.534, 11.962], [5.011, 2.874, 6.196], [5.503, 6.865, 5.896], [4.252, 7.87, 5.904], [8.687, 8.463, 10.347], [1.785, 9.588, 16.327], [1.062, 0.961, 10.612], [9.069, 6.907, 8.209], [4.816, 9.271, 5.188], [0.201, 6.817, 10.317], [1.339, 5.597, 12.363], [4.311, 3.33, 11.371], [2.5, 8.381, 8.252], [2.096, 2.129, 6.587], [8.59, 2.023, 6.388], [2.944, 8.33, 11.434], [5.71, 4.23, 5.615], [5.738, 3.947, 8.879], [7.999, 6.304, 12.084], [7.277, 5.242, 13.052], [6.996, 2.247, 10.702], [9.219, 2.626, 14.119], [1.685, 7.072, 7.716], [0.053, 6.23, 5.978], [9.991, 10.393, 6.105], [1.025, 9.971, 6.33], [3.898, 4.46, 12.484], [6.66, 10.376, 8.566], [6.28, 5.552, 6.402], [3.852, 8.416, 7.37], [5.303, 1.534, 5.314], [3.381, 3.003, 6.162], [5.571, 2.79, 7.741], [1.128, 8.597, 5.502], [3.109, 3.1, 16.65], [5.718, 0.02, 5.761], [2.946, 6.941, 5.411], [0.782, 1.245, 15.28], [8.688, 9.374, 18.322], [6.568, 9.357, 21.992], [4.899, 0.472, 20.172], [1.273, 5.77, 20.116], [6.566, 4.11, 21.994], [5.558, 2.721, 18.58], [8.319, 3.784, 23.805], [8.318, 9.036, 23.805], [4.816, 5.225, 22.287], [8.027, 7.729, 19.225], [4.851, 7.751, 19.555], [10.131, 1.482, 19.655], [10.067, 9.359, 21.989], [1.325, 1.342, 23.752], [8.317, 10.473, 22.279], [1.442, 4.165, 17.326], [1.582, 9.63, 18.441], [10.358, 9.824, 15.257], [10.07, 1.384, 21.798], [4.819, 1.342, 23.752], [3.064, 4.112, 21.994], [2.584, 7.895, 18.177], [8.383, 2.591, 19.362], [4.818, 10.472, 22.28], [0.68, 7.788, 14.927], [1.315, 3.782, 23.812], [9.803, 10.088, 13.424], [9.24, 8.369, 16.586], [6.567, 6.635, 21.803], [3.067, 7.888, 23.384], [8.448, 0.102, 20.111], [3.066, 2.635, 23.379], [4.797, 4.522, 17.098], [10.068, 2.638, 23.38], [6.47, 5.346, 18.052], [9.949, 6.534, 19.686], [1.313, 9.035, 23.806], [1.317, 5.223, 22.287], [8.084, 4.152, 18.153], [8.413, 5.486, 15.52], [3.07, 1.388, 21.792], [4.794, 0.532, 16.024], [3.231, 6.517, 19.605], [4.813, 3.782, 23.808], [6.385, 6.618, 19.722], [2.599, 7.562, 15.948], [10.07, 4.107, 21.993], [8.31, 1.345, 23.749], [2.825, 0.665, 18.075], [1.323, 6.595, 23.756], [1.316, 10.475, 22.279], [8.661, 0.308, 15.675], [3.072, 6.638, 21.8], [3.066, 9.363, 21.997], [10.067, 6.634, 21.802], [8.319, 6.594, 23.758], [0.615, 3.8, 15.504], [6.587, 1.268, 19.565], [6.565, 1.385, 21.793], [4.818, 9.032, 23.805], [6.568, 7.886, 23.384], [0.826, 2.892, 18.8], [8.278, 5.322, 20.133], [10.068, 7.89, 23.381], [4.819, 5.296, 20.239], [3.118, 4.821, 18.406], [6.565, 2.637, 23.377], [8.319, 5.224, 22.285], [4.817, 6.592, 23.762], [4.293, 6.366, 16.536], [1.26, 0.257, 20.179], [7.576, 3.814, 14.614], [8.126, 0.658, 13.259], [6.772, 0.903, 16.026], [0.001, 8.335, 19.07], [3.166, 2.218, 11.482], [7.029, 0.055, 17.971], [6.592, 10.012, 14.412], [5.418, 6.598, 14.336], [8.224, 1.985, 11.674], [3.068, 6.115, 14.306], [1.434, 8.203, 12.103], [3.647, 6.895, 11.882], [9.962, 6.572, 16.002], [10.256, 0.214, 18.05], [5.664, 4.467, 15.291], [4.63, 10.161, 13.795], [9.774, 5.317, 17.937], [3.35, 2.232, 19.59], [3.204, 0.942, 14.074], [2.882, 1.1, 16.025], [3.89, 9.459, 12.043], [6.728, 2.009, 14.275], [7.634, 2.975, 16.607]]}, "structure_after_r2SCAN": {"cell_angstrom": [10.5, 10.5, 29.0], "elements": "O Si O Si O O O O O O Si O Si O O O O Si O Si O O O Si O O Si O O O O Si Si Si O O Si O Si O O O O O O O Si Si Si O Si O Si Si O Si O O O O Si O Si Si O O O O O O Si O O Hf O O O O O O O Hf O O Hf O O Hf Hf Hf Hf O O O O O Hf O O O O O Hf O Hf Hf Hf O Hf O Hf Hf O O O Hf O Hf Hf O O O O Hf O O O O O O Hf O O Hf O O Hf O O Hf Hf O O O Zr Zr Zr O O O O Pm O O O O Zr O O Zr O Pm O Zr O O O", "tags": "10001100010110110101101110011001111100011100111000100111100001000000010011211212221112221112221121211221212112211211211221221222211222112112221111111111111111111111111", "positions_angstrom": [[1.225, 3.289, 10.272], [8.499, 0.38, 6.411], [6.005, 5.307, 8.003], [9.253, 5.872, 6.946], [7.044, 10.096, 11.874], [7.092, 3.609, 9.709], [2.183, 1.842, 8.192], [8.112, 10.235, 7.854], [0.698, 2.908, 6.271], [6.358, 9.054, 9.527], [9.8, 2.844, 7.118], [8.479, 5.92, 10.612], [0.981, 1.973, 9.289], [5.594, 0.103, 7.385], [9.694, 6.934, 12.709], [5.836, 2.553, 11.682], [1.512, 9.627, 7.86], [7.199, 8.824, 10.912], [10.091, 1.973, 8.455], [9.287, 7.08, 9.778], [4.51, 4.021, 9.92], [7.318, 10.379, 5.399], [6.659, 1.099, 9.598], [3.06, 5.705, 12.658], [1.883, 6.091, 16.5], [7.854, 5.862, 6.114], [1.434, 7.113, 6.097], [1.318, 2.637, 12.958], [2.918, 8.43, 9.782], [1.994, 0.681, 5.831], [9.397, 4.352, 7.485], [0.653, 7.006, 11.897], [1.713, 2.239, 11.466], [0.611, 2.548, 14.424], [4.59, 8.46, 14.652], [7.006, 7.533, 12.004], [5.011, 2.874, 6.196], [5.503, 6.865, 5.896], [4.252, 7.87, 5.904], [8.705, 8.498, 10.344], [2.254, 9.612, 16.166], [1.092, 0.958, 10.598], [9.069, 6.907, 8.209], [4.816, 9.271, 5.188], [0.31, 6.968, 10.304], [1.468, 5.652, 12.346], [4.418, 3.257, 11.362], [2.5, 8.381, 8.252], [2.096, 2.129, 6.587], [8.59, 2.023, 6.388], [3.18, 8.295, 11.366], [5.71, 4.23, 5.615], [5.738, 3.947, 8.879], [8.219, 6.386, 12.136], [7.61, 5.319, 13.167], [7.084, 2.264, 10.627], [9.533, 2.473, 14.086], [1.685, 7.072, 7.716], [0.053, 6.23, 5.978], [9.991, 10.393, 6.105], [1.025, 9.971, 6.33], [3.972, 4.366, 12.473], [6.66, 10.376, 8.566], [6.28, 5.552, 6.402], [3.852, 8.416, 7.37], [5.303, 1.534, 5.314], [3.381, 3.003, 6.162], [5.571, 2.79, 7.741], [1.128, 8.597, 5.502], [3.529, 3.106, 16.442], [5.718, 0.02, 5.761], [2.946, 6.941, 5.411], [1.172, 1.214, 15.185], [9.184, 9.549, 18.048], [7.097, 9.546, 21.783], [5.392, 0.63, 20.002], [1.794, 5.937, 19.934], [7.095, 4.299, 21.785], [5.876, 2.832, 18.431], [8.848, 3.973, 23.596], [8.847, 9.224, 23.596], [5.345, 5.413, 22.078], [8.511, 7.86, 18.93], [5.36, 7.84, 19.291], [10.611, 1.614, 19.467], [10.596, 9.547, 21.78], [1.854, 1.531, 23.543], [8.846, 10.662, 22.07], [1.937, 4.196, 17.195], [2.076, 9.726, 18.307], [10.8, 9.718, 15.193], [10.599, 1.572, 21.589], [5.348, 1.531, 23.542], [3.594, 4.3, 21.785], [3.041, 7.948, 18.0], [8.916, 2.751, 19.042], [5.348, 10.661, 22.071], [1.154, 7.804, 14.748], [1.844, 3.971, 23.603], [10.047, 10.118, 13.446], [9.88, 8.142, 16.532], [7.096, 6.823, 21.593], [3.596, 8.077, 23.175], [8.957, 0.283, 19.9], [3.596, 2.824, 23.17], [5.259, 4.453, 17.06], [10.597, 2.826, 23.171], [6.961, 5.386, 17.867], [10.461, 6.696, 19.468], [1.842, 9.224, 23.597], [1.846, 5.412, 22.078], [8.636, 4.319, 17.792], [8.872, 5.189, 15.727], [3.599, 1.577, 21.583], [5.249, 0.476, 15.864], [3.76, 6.594, 19.416], [5.342, 3.971, 23.599], [6.926, 6.745, 19.486], [3.088, 7.62, 15.835], [10.6, 4.296, 21.784], [8.839, 1.534, 23.54], [3.357, 0.701, 17.853], [1.852, 6.784, 23.547], [1.845, 10.663, 22.07], [9.102, -0.065, 16.081], [3.601, 6.827, 21.591], [3.595, 9.551, 21.788], [10.596, 6.823, 21.593], [8.848, 6.783, 23.548], [0.918, 3.803, 15.423], [7.061, 1.451, 19.39], [7.095, 1.574, 21.584], [5.348, 9.221, 23.596], [7.097, 8.075, 23.175], [1.404, 2.973, 18.702], [8.807, 5.487, 19.908], [10.597, 8.079, 23.172], [5.353, 5.422, 20.035], [3.597, 4.805, 18.287], [7.094, 2.826, 23.168], [8.848, 5.413, 22.076], [5.347, 6.78, 23.552], [4.739, 6.336, 16.382], [1.837, 0.437, 19.989], [7.882, 3.724, 14.6], [8.411, 0.663, 13.056], [7.2, 0.783, 15.964], [0.479, 8.538, 18.982], [3.316, 2.103, 11.363], [7.36, 0.11, 17.932], [7.17, 9.96, 14.366], [5.62, 6.398, 14.226], [8.396, 1.955, 11.475], [3.35, 6.144, 14.174], [1.684, 8.252, 12.076], [3.787, 6.785, 11.673], [10.518, 6.434, 15.78], [10.829, 0.345, 17.901], [6.009, 4.342, 15.194], [5.174, 10.078, 13.61], [10.42, 5.377, 17.792], [3.769, 2.232, 19.385], [3.703, 0.818, 13.887], [3.336, 1.095, 15.818], [4.246, 9.32, 11.947], [7.102, 1.909, 14.142], [7.937, 2.844, 16.502]]}, "notes_on_the_results": {"known_limit": "Where our DFT code holds a lanthanide's 4f shell in the core, it uses pslibrary's PAW files with an added f projector. That projector was set by agreement with VASP, so a repeat in VASP isn't wholly independent. "}, "run_times": ["melt and quench of 2 cells with the learned potential PET-MAD, 64 runs (167 atoms): 2,367 to 5,759 s each on 4 vCPUs (AMD EPYC, Intel Xeon).", "r²SCAN relaxation in our DFT code, 127 runs (167 atoms): 127 to 958 s each on 16 vCPUs (AMD EPYC, Intel Xeon).", "HSE06 single point in our DFT code, 4 runs (167 atoms): 510 to 1,216 s each on 16 vCPUs (AMD EPYC, Intel Xeon)."]}